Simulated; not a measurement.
{"formula": "LaCoSi2", "space_group": "Cmcm", "property": "electric field gradients and quadrupole couplings", "method": {"name": "r²SCAN", "program": "dft", "known_error": "In our tests on 74 crystals, none a known magnet or with a U, 83 quadrupole couplings lay typically 10% from the measured ones, but small ones can be far off, and in four salts with nearly degenerate d orbitals Fe's Mössbauer splittings were mostly 1.6 to 3 times too large."}, "notes": ["The gradients are for atoms at rest. Vzz is the tensor's principal value of largest size. A coupling is the size of eQVzz/h, for the isotope's tabulated quadrupole moment Q (Stone, IAEA, INDC(NDS)-0833, 2021). A site's number counts its element's sites in the structure's order.", "The gradients are those of the magnetic state, whose order, uneven filling of the orbitals or slight distortion can give a site a gradient or an asymmetry that the structure's symmetry forbids. Where it makes a site's atoms differ, the largest is given. An NQR line leaves out the hyperfine field of that order, which would split it.", "The remaining notes are on the crystal's structure and ground state.", "r²SCAN puts the magnetic metals Cr, Fe and Co too low in energy beside many of their compounds, so one that has been made can seem unstable, most of all where that element is among its competing phases."], "caution": "Some of these results are doubtful; see the notes after them.", "structure": {"cell": {"a": 4.238, "b": 16.627, "c": 4.08}, "sites": [["La", "4c", 0, 0.1089, 0.25], ["Co", "4c", 0, 0.3191, 0.25], ["Si", "4c", 0, 0.4568, 0.25], ["Si", "4c", 0, 0.7498, 0.25]], "relaxed_in": "r²SCAN", "starting_structure": "a calculated one from the Materials Project"}, "values": {"sites": {"La": {"Vzz_1e21_V_per_m2": 4.33, "asymmetry": 0.72, "isotope": "139La", "quadrupole_coupling_size_MHz": 21.6, "highest_NQR_line_MHz": 4.37}, "Co": {"Vzz_1e21_V_per_m2": 1.36, "asymmetry": 0.96, "Vzz_axis": "at 90° to its shortest bond (to Si)", "isotope": "59Co", "quadrupole_coupling_size_MHz": 13.8, "highest_NQR_line_MHz": 2.67}, "Si1": {"Vzz_1e21_V_per_m2": 3.04, "asymmetry": 0.01}, "Si2": {"Vzz_1e21_V_per_m2": -3.18, "asymmetry": 0.64}}}, "ground_state": {"method": "r²SCAN", "program": "dft", "energy_above_hull_meV_per_atom": 26, "magnetic_order": "antiferromagnetic", "kind_of_order_is_decided_in_this_method": false}, "notes_on_the_results": {"notes": ["By Löwdin's projections, Co's d orbitals hold 8.00 electrons, and dxy + dx²−y² − (dxz + dyz)/2 − dz² is +0.02, with z along the axis of Vzz. These counts move charge from anions to cations, so they compare only between sites with like neighbours, and to about 0.03 electron. A positive imbalance makes Vzz more positive, but uneven p orbitals, which aren't counted, often outweigh it.", "At La, Si1 and Si2, a coarser mesh of k-points may change the gradient by up to a quarter, or by 0.04 × 10²¹ V/m² where it is small.", "Where the asymmetry is near 1, Vzz's sign and axis say little.", "The remaining notes are on the crystal's structure and ground state.", "The crystal lies 26 meV per atom above another structure of this formula, one from Alexandria in space group R-3m.", "The magnetic order is undecided, since the lowest states are too close to rank with confidence. Only some starts reach its moments, and DFT often gives such a metal moments that the real one lacks, so this one's may not be real."]}, "run_times": {"this_property": ["r²SCAN single point with electric field gradients, 2 runs (16 atoms, spin-polarised): 1.7 min (360 k-points) and 3.7 min (726 k-points) on 16 vCPUs (AMD EPYC).", "r²SCAN single point (16 atoms, 288 k-points, spin-polarised): 1.7 min on 16 vCPUs (AMD EPYC).", "Together these used 1.9 vCPU-hours."]}}